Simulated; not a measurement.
{"formula": "BaCuTeO6", "space_group": "P312", "property": "magnetic ground state among collinear orders", "method": {"name": "r²SCAN", "program": "dft", "known_error": "On insulators without a U in our tests, it told rightly whether a magnet has a net moment or is an antiferromagnet in 124 of 135, missed measured ordered moments by 0.4 μB on average, and gave an order to 9 of 22 that really have none. Its competing phases and elements may have used any of our builds. Put on one zero, their energies agreed within 0.13 meV per atom in nine of ten, but about one magnetic run in fifty ended in another state."}, "notes": ["The moments are spins alone, and a site's is that within a sphere whose radius is about 0.4 of its atom's shortest bond.", "The values with spin–orbit coupling rest on a further run, with no atom moved and the spins started along c. All the others leave it out.", "The nearest spins form triangles, whose three spins can't all be opposed. So a non-collinear order, which this search leaves out, may be lower."], "caution": "Some of these results are doubtful; see the notes after them.", "values": {"magnetic_order": "antiferromagnetic", "kind_of_order_is_decided_in_this_method": true, "net_moment_μB_per_formula_unit": 0.0, "site_moments_μB": {"Cu": [0.45, -0.45], "O": [0.19, -0.19, 0.03, -0.03]}, "with_spin_orbit": {"sizes_of_spin_moments_μB": {"Cu": 0.45, "O": {"from": 0.01, "to": 0.2}}}, "without_it_on_the_same_k_points": {"sizes_of_spin_moments_μB": {"Cu": 0.45, "O": {"from": 0.01, "to": 0.2}}}, "list_of_orders_from_another_structure_or_filling": [{"order": "the ground state's order (spins opposed in half of the Cu–Cu pairs at 5.09 Å and none at 5.82 Å)", "energy_meV_per_magnetic_atom": -2.5}, {"order": "spins opposed in all of the Cu–Cu pairs at 5.09 Å and none at 5.82 Å", "energy_meV_per_magnetic_atom": -0.2}, {"order": "spins opposed in none of the Cu–Cu pairs at 5.09 Å and all at 5.82 Å", "energy_meV_per_magnetic_atom": -0.1}, {"order": "parallel spins", "energy_meV_per_magnetic_atom": 0}]}, "structure": {"cell": {"a": 5.13, "c": 5.817}, "sites": [["Ba", "1a", 0, 0, 0], ["Cu", "1d", "1/3", "2/3", 0.5], ["Te", "1f", "2/3", "1/3", 0.5], ["O", "6l", 0.386, 0.0019, 0.688]], "relaxed_in": "r²SCAN", "starting_structure": "a calculated one from the Alexandria database"}, "ground_state": {"method": "r²SCAN", "program": "dft", "energy_above_hull_meV_per_atom": 67}, "notes_on_the_results": {"notes": ["By their coarse meshes of k-points, the list's energies can be several meV off.", "The runs in the list of orders had another structure, spin state or filling of the orbitals than the ground state, so their energies don't measure the coupling of its spins.", "Spins are opposed in 2/3 of the Cu–Cu pairs at 5.13 Å and in none at 5.82 Å. The spins form alternating (100) layers, 4.4 Å apart.", "This is the lowest state found from 13 collinear starts. The list's distances and energies, per Cu, are from rougher runs with fewer k-points, on one structure close to the final one. With the two compared states relaxed and with the full k-points, this state lies 2.4 meV per Cu below parallel spins. The list leaves out further states, from +0.2 up.", "Parallel spins gain 72 meV per Cu on leaving the crystal's symmetry, under which the electrons share a degenerate level's orbitals equally. That comes from filling some of those orbitals rather than others, together with the distortion, and mostly from the filling if the atoms hardly move. The comparison of the orders allows for it.", "A distortion to a lower symmetry strains the crystal by up to 2.1% and shifts atoms by up to 0.09 Å, which is averaged out in the structure that is given. Before that averaging, Cu has 6 O (2 at 1.87, 2 at 1.90 and 2 at 2.05 Å).", "Without a U, the gap in r²SCAN of a compound with moments on an open d shell can be several times too narrow."]}}